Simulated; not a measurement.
{"material": "ZrO2 with Mo on 6.25% of the cation sites and compensating vacancies on 3.12% of the cation sites, stress-free", "wanted": "its permittivity, stiffness and piezoelectric constants", "series": ["Fluorite oxides with 2 Mo on cation sites and 1 cation vacancy, in a cell of 32 formula units, stress-free: the host changes", "ZrO2 with 2n Mo on cation sites and n cation vacancies, in a cell of 32 formula units, stress-free: the number n changes"], "method": "Plane-wave PAW DFT in our DFT code, at 0 K, in a neutral periodic cell of 32 formula units, Zr29Mo2O64, with a smooth cutoff centred at 570 eV (510 in HSE06). Structures were searched with the learned potential PET-MAD, and relaxed on the forces of r²SCAN+rVV10. The cations are in one fixed quasi-random arrangement. Vacancies and guest anions are on the lowest sites that a search of each stress-free phase found. The search for the tetragonal phase leans against forms in which Hf and Zr lose their eighth bond, so such a form can lie lower. The cell's edges are relaxed and its angles held, but for the monoclinic one. Values in r²SCAN, PBEsol, LDA and HSE06 are each relaxed again in that functional, on its own lattice. Gaps are between the last filled and the first empty level on four k-points that include Γ, after a search for lower electronic states. Optical permittivities and Born charges are by perturbation theory, on k-points that our DFT code refines. The ions' harmonic response, the stiffness and the Berry phases are by finite differences on the k-point (¼, ¼, ¼), and in HSE06 on those four points.", "definitions": "Permittivities are relative and at fixed strain, stiffnesses are at fixed field, and piezoelectric constants are the proper ones. All are those of one domain, with no part from moving walls, hopping defects or a change of phase. Axes 1, 2 and 3 are x, y and z, which lie along or near each cell's a, b and c. In the polar phase a is the long axis, and c points along the polarisation as counted from the fluorite structure. The tetragonal phase has a cell like the fluorite's, and its fourfold axis is that of its largest shift, which is usually a. d33f is along c, with the plane across it clamped. A mean is a third of the trace. The effective polar frequency is that at which one vibration with all the Born charges' strength would give the ions' part of the permittivity. The shifts are means along axis 3, for a field or a strain along it, and linearity is tested only there. Coordinations are Hoppe's effective ones.", "known_errors": ["Mean errors of r²SCAN+rVV10 against measurements at room temperature, with marks that were set beforehand: monoclinic and polar fluorites' static permittivity, 17% on 4 values (mark 25%); bulk yttria-stabilised zirconia's static permittivity, 21% on 4 values (mark 20%) and 44% on 1 change with doping, which misses; doped tetragonal and cubic films' static permittivity, 41% on 6 values (mark 25%), which misses; yttria-stabilised zirconia's optical permittivity, 9% on 1 value (mark 10%).", "For HfO2 and its alloys alone, the sizes were off by these amounts: static permittivity −31 to +145% (8 values).", "For ZrO2 and its alloys alone, the sizes were off by these amounts: static permittivity −11 to +27% (6 values); optical permittivity +9% (1 value).", "Laboratories differ by up to about half on these permittivities. Stiffnesses, piezoelectric constants, strained films and uncompensated vacancies weren't checked against measurements.", "Against denser k-meshes, in one or two doped cells, the semilocal permittivities, stiffnesses and e33 moved by 0.2% at most, and the shears' e by under 2%, but the one k-point splits tetragonal HfO2's two equal principal values by up to 6%.", "In 16 polar cells VASP, along our DFT code's patterns of shifts, differed on average by 2.9% in the ions' part of ε33, 3.7% in e33 and 0.6% in C33.", "In 3 doped hafnias, the standard deviation between two or three quasi-random arrangements was 0 to 2% in the monoclinic phase's mean static permittivity, 1 to 5% in the polar one's, 18 to 39% in the tetragonal one's and 7 to 43% in e33.", "In 5 doped zirconias, the standard deviation between two or three quasi-random arrangements was 0 to 1% in the monoclinic phase's mean static permittivity, 1 to 10% in the polar one's, 2 to 7% in the tetragonal one's and 3 to 32% in e33."], "doubts": ["Some of these results are doubtful; see the notes after them."], "phases": {"polar orthorhombic (Pca2₁)": {"mean_static_permittivity": {"r²SCAN+rVV10": 27.2, "r²SCAN": 28.5, "PBEsol": 28.3, "LDA": 25.5, "HSE06": 28.2}, "static_permittivity_11_22_33": {"r²SCAN+rVV10": [23.4, 27.4, 30.8], "r²SCAN": [23.7, 29.2, 32.7], "PBEsol": [25.0, 29.2, 30.8], "LDA": [23.2, 26.8, 26.6], "HSE06": [23.2, 29.3, 32.0]}, "mean_optical_permittivity": {"r²SCAN+rVV10": 5.22, "r²SCAN": 5.18, "PBEsol": 5.72, "LDA": 5.73, "HSE06": 4.74}, "e33_C_per_m2": {"r²SCAN+rVV10": -2.0, "r²SCAN": -1.92, "PBEsol": -1.8, "LDA": -1.7, "HSE06": -1.86}, "e31_C_per_m2": {"r²SCAN+rVV10": -2.95, "r²SCAN": -3.21, "PBEsol": -2.64, "LDA": -1.57, "HSE06": -3.2}, "e32_C_per_m2": {"r²SCAN+rVV10": -2.34, "r²SCAN": -2.62, "PBEsol": -2.05, "LDA": -1.57, "HSE06": -2.44}, "e15_C_per_m2": {"r²SCAN+rVV10": -0.4, "r²SCAN": -0.46, "PBEsol": -0.37, "LDA": -0.22, "HSE06": -0.6}, "e24_C_per_m2": {"r²SCAN+rVV10": 0.58, "r²SCAN": 0.51, "PBEsol": 0.66, "LDA": 0.68, "HSE06": 0.38}, "d33_pm_per_V": {"r²SCAN+rVV10": -3.5, "r²SCAN": -2.6, "PBEsol": -3.1, "LDA": -3.7, "HSE06": -3.2}, "d31_pm_per_V": {"r²SCAN+rVV10": -9.6, "r²SCAN": -11.1, "PBEsol": -8.2, "LDA": -2.4, "HSE06": -12.9}, "d32_pm_per_V": {"r²SCAN+rVV10": -3.5, "r²SCAN": -5.1, "PBEsol": -2.8, "LDA": -2.2, "HSE06": -4.3}, "d15_pm_per_V": {"r²SCAN+rVV10": -6.0, "r²SCAN": -7.0, "PBEsol": -5.6, "LDA": -2.6, "HSE06": -10.7}, "d24_pm_per_V": {"r²SCAN+rVV10": 7.4, "r²SCAN": 6.5, "PBEsol": 8.9, "LDA": 8.4, "HSE06": 4.2}, "d33f_pm_per_V": {"r²SCAN+rVV10": -6.72, "r²SCAN": -6.45, "PBEsol": -6.12, "LDA": -5.29, "HSE06": -6.41}, "C11_C22_C33_GPa": {"r²SCAN+rVV10": [281, 330, 324], "r²SCAN": [261, 319, 326], "PBEsol": [283, 323, 314], "LDA": [353, 350, 330], "HSE06": [237, 323, 323]}, "C23_C13_C12_GPa": {"r²SCAN+rVV10": [104, 76, 104], "r²SCAN": [100, 70, 88], "PBEsol": [106, 81, 110], "LDA": [120, 110, 146], "HSE06": [96, 52, 78]}, "C44_C55_C66_GPa": {"r²SCAN+rVV10": [76, 75, 110], "r²SCAN": [72, 69, 103], "PBEsol": [72, 72, 107], "LDA": [81, 86, 120], "HSE06": [71, 59, 94]}, "Hill_bulk_and_shear_moduli_GPa": {"r²SCAN+rVV10": [164, 93], "r²SCAN": [155, 89], "PBEsol": [166, 90], "LDA": [198, 100], "HSE06": [144, 85]}, "gap_eV": {"r²SCAN+rVV10": 2.21, "r²SCAN": 2.22, "PBEsol": 1.93, "LDA": 1.92, "HSE06": 3.41}, "lattice_constants_A": {"r²SCAN+rVV10": [5.281, 5.038, 5.069], "r²SCAN": [5.305, 5.052, 5.086], "PBEsol": [5.264, 5.028, 5.058], "LDA": [5.214, 4.992, 5.014], "HSE06": [5.314, 5.044, 5.081]}, "what_explains_them_in_r²SCAN+rVV10": {"volume_per_cation_site_A3": 33.72, "density_g_per_cm3": 5.943, "by_element": {"Mo": {"coordination": 5.4, "bond_A": 1.913, "bader_charge_e": 2.85, "mean_born_charge_e": 6.49, "shift_against_O_pm_per_MV_per_cm": 1.42, "shift_against_O_pm_per_percent_of_strain": -1.85}, "Zr": {"coordination": 6.6, "bond_A": 2.14, "bader_charge_e": 2.69, "mean_born_charge_e": 5.41, "shift_against_O_pm_per_MV_per_cm": 1.01, "shift_against_O_pm_per_percent_of_strain": -1.3}, "O": {"coordination": 3.2, "bond_A": 2.114, "bader_charge_e": -1.31, "mean_born_charge_e": -2.66}}, "largest_shear_stress_that_the_held_shape_leaves_GPa": 0.5, "anions'_mean_polar_shift_A": 0.294, "vacancies'_and_guest_anions'_sites": [{"what": "cation vacancy", "bonded_sites": ["O", "O", "O", "O", "O", "O", "O"], "nearest_dopant_A": 3.5}], "effective_polar_frequency_per_cm": 295, "ions'_part_of_the_permittivity_33": {"linear": 25.6, "between fields of ±1 MV/cm": 25.6}, "with_the_ions_clamped": {"e33_C_per_m2": 0.6, "C33_GPa": 414}, "ions'_part_of_e33_C_per_m2": {"linear": -2.61, "between strains of ±0.5%": -2.6}}}, "tetragonal (P4₂/nmc)": {"mean_static_permittivity": {"r²SCAN+rVV10": 39.6, "r²SCAN": 41.8, "PBEsol": 42.2, "LDA": 39.7, "HSE06": 37.9}, "static_permittivity's_principal_values": {"r²SCAN+rVV10": [23.1, 46.2, 49.5], "r²SCAN": [22.4, 48.4, 54.5], "PBEsol": [25.6, 48.3, 52.8], "LDA": [25.3, 43.2, 50.6], "HSE06": [21.8, 43.5, 48.3]}, "mean_optical_permittivity": {"r²SCAN+rVV10": 5.15, "r²SCAN": 5.11, "PBEsol": 5.64, "LDA": 5.69, "HSE06": 4.73}, "Hill_bulk_and_shear_moduli_GPa": {"r²SCAN+rVV10": [172, 62]}, "gap_eV": {"r²SCAN+rVV10": 2.48, "r²SCAN": 2.54, "PBEsol": 2.23, "LDA": 2.07, "HSE06": 3.8}, "lattice_constants_A": {"r²SCAN+rVV10": [5.214, 5.081, 5.096], "r²SCAN": [5.24, 5.092, 5.11], "PBEsol": [5.194, 5.07, 5.088], "LDA": [5.124, 5.029, 5.044], "HSE06": [5.223, 5.076, 5.097]}, "share_of_Hf_and_Zr_with_eight_bonds_of_those_that_vacancies_allow": {"r²SCAN+rVV10": 0.76, "r²SCAN": 0.72, "PBEsol": 0.72, "LDA": 0.9, "HSE06": 0.66}, "what_explains_them_in_r²SCAN+rVV10": {"volume_per_cation_site_A3": 33.75, "density_g_per_cm3": 5.937, "by_element": {"Mo": {"coordination": 4.5, "bond_A": 1.835, "bader_charge_e": 2.83, "mean_born_charge_e": 6.18, "shift_against_O_pm_per_MV_per_cm": 1.73}, "Zr": {"coordination": 6.6, "bond_A": 2.145, "bader_charge_e": 2.7, "mean_born_charge_e": 5.46, "shift_against_O_pm_per_MV_per_cm": 1.82}, "O": {"coordination": 3.0, "bond_A": 2.107, "bader_charge_e": -1.31, "mean_born_charge_e": -2.67}}, "largest_shear_stress_that_the_held_shape_leaves_GPa": 0.5, "anions'_mean_tetragonal_shift_along_a_b_c_A": [0.28, 0.01, 0.08], "vacancies'_and_guest_anions'_sites": [{"what": "cation vacancy", "bonded_sites": ["O", "O", "O", "O", "O", "O", "O", "O"], "nearest_dopant_A": 3.6}], "effective_polar_frequency_per_cm": 234, "ions'_part_of_the_permittivity_33": {"linear": 43.9, "between fields of ±1 MV/cm": 44.4}}}, "monoclinic (P2₁/c)": {"mean_static_permittivity": {"r²SCAN+rVV10": 20.8, "r²SCAN": 21.2, "PBEsol": 21.7, "LDA": 20.5, "HSE06": 20.5}, "static_permittivity's_principal_values": {"r²SCAN+rVV10": [17.7, 22.0, 22.8], "r²SCAN": [18.3, 22.3, 23.0], "PBEsol": [18.5, 22.9, 23.8], "LDA": [17.4, 21.6, 22.6], "HSE06": [18.2, 21.3, 22.1]}, "mean_optical_permittivity": {"r²SCAN+rVV10": 5.06, "r²SCAN": 5.01, "PBEsol": 5.5, "LDA": 5.52, "HSE06": 4.61}, "Hill_bulk_and_shear_moduli_GPa": {"r²SCAN+rVV10": [155, 87]}, "gap_eV": {"r²SCAN+rVV10": 2.23, "r²SCAN": 2.25, "PBEsol": 1.94, "LDA": 1.91, "HSE06": 3.43}, "lattice_constants_A": {"r²SCAN+rVV10": [5.256, 5.115, 5.225], "r²SCAN": [5.301, 5.144, 5.219], "PBEsol": [5.264, 5.118, 5.204], "LDA": [5.205, 5.073, 5.173], "HSE06": [5.301, 5.144, 5.19]}, "what_explains_them_in_r²SCAN+rVV10": {"angles_deg": [90.0, 90.0, 99.2], "volume_per_cation_site_A3": 34.67, "density_g_per_cm3": 5.78, "by_element": {"Mo": {"coordination": 4.9, "bond_A": 1.896, "bader_charge_e": 2.83, "mean_born_charge_e": 6.28, "shift_against_O_pm_per_MV_per_cm": 0.61}, "Zr": {"coordination": 6.7, "bond_A": 2.139, "bader_charge_e": 2.68, "mean_born_charge_e": 5.35, "shift_against_O_pm_per_MV_per_cm": 0.59}, "O": {"coordination": 3.3, "bond_A": 2.118, "bader_charge_e": -1.3, "mean_born_charge_e": -2.62}}, "largest_shear_stress_that_the_held_shape_leaves_GPa": 0.2, "vacancies'_and_guest_anions'_sites": [{"what": "cation vacancy", "bonded_sites": ["O", "O", "O", "O", "O", "O", "O"], "nearest_dopant_A": 3.3}], "effective_polar_frequency_per_cm": 343, "ions'_part_of_the_permittivity_33": {"linear": 16.7, "between fields of ±1 MV/cm": 16.8}}}}, "changes": {"from": "ZrO2, stress-free", "the polar phase's mean static permittivity": {"r²SCAN+rVV10": 2.2, "r²SCAN": 2.7, "PBEsol": 1.9, "LDA": 1.0, "HSE06": 3.4, "methods_agree_on_the_sign": "yes"}, "the polar phase's e33, in C/m²": {"r²SCAN+rVV10": -0.34, "r²SCAN": -0.44, "PBEsol": -0.24, "LDA": 0.08, "HSE06": -0.45, "methods_agree_on_the_sign": "no"}, "the polar phase's d33 with its plane clamped, in pm/V": {"r²SCAN+rVV10": -2.29, "r²SCAN": -2.55, "PBEsol": -1.83, "LDA": -0.53, "HSE06": -2.85, "methods_agree_on_the_sign": "yes"}, "the tetragonal phase's mean static permittivity": {"r²SCAN+rVV10": -9.1, "r²SCAN": -15.0, "PBEsol": -9.3, "LDA": -0.5, "HSE06": -14.4, "methods_agree_on_the_sign": "yes"}, "the monoclinic phase's mean static permittivity": {"r²SCAN+rVV10": 1.0, "r²SCAN": 1.1, "PBEsol": 1.1, "LDA": 1.0, "HSE06": 1.3, "methods_agree_on_the_sign": "yes"}}, "r²SCAN+rVV10_structure_of_the_polar_phase": {"cell_A": [[10.562, 0.0, 0.0], [0.0, 10.076, 0.0], [0.0, 0.0, 10.139]], "fractional_positions": {"Mo": "0.9762 0.9998 0.9881; 0.7694 0.4820 0.7524", "Zr": "0.9838 0.9973 0.4934; 0.0112 0.7577 0.7462; 0.0199 0.7563 0.2487; 0.9909 0.4818 0.9977; 0.9878 0.4858 0.5139; 0.0202 0.2565 0.2665; 0.7606 0.9880 0.7457; 0.7645 0.9936 0.2490; 0.7378 0.7545 0.0020; 0.7371 0.7581 0.4984; 0.7723 0.4912 0.2536; 0.7319 0.2583 0.0036; 0.7384 0.2627 0.5070; 0.4858 0.9891 0.9968; 0.4840 0.9953 0.4981; 0.5063 0.7577 0.7425; 0.5169 0.7579 0.2507; 0.4848 0.4904 0.0026; 0.4817 0.4960 0.4993; 0.5152 0.2585 0.7508; 0.5168 0.2615 0.2541; 0.2629 0.9997 0.7497; 0.2684 0.9917 0.2450; 0.2344 0.7558 0.9992; 0.2322 0.7631 0.5004; 0.2622 0.4900 0.7521; 0.2637 0.4887 0.2486; 0.2359 0.2579 0.9906; 0.2303 0.2645 0.5029", "O": "0.8581 0.8472 0.8672; 0.8814 0.8582 0.6213; 0.8657 0.8545 0.3677; 0.8972 0.8639 0.1099; 0.9319 0.5823 0.8098; 0.8145 0.5920 0.5848; 0.9335 0.5915 0.3286; 0.8229 0.5927 0.0771; 0.8466 0.3788 0.8820; 0.8699 0.3661 0.6355; 0.8713 0.3553 0.3816; 0.8869 0.3443 0.1260; 0.9332 0.0796 0.8407; 0.8159 0.0905 0.5707; 0.9326 0.0830 0.3054; 0.8153 0.0814 0.0593; 0.6129 0.8781 0.8711; 0.6324 0.8955 0.6222; 0.6172 0.8952 0.3737; 0.6406 0.8899 0.1223; 0.6912 0.6348 0.8091; 0.5663 0.6647 0.5648; 0.6846 0.6580 0.3198; 0.5704 0.6579 0.0665; 0.6176 0.3937 0.8736; 0.6385 0.4060 0.6353; 0.6194 0.3953 0.3812; 0.6357 0.3951 0.1273; 0.6880 0.1583 0.8207; 0.5674 0.1675 0.5678; 0.6887 0.1631 0.3191; 0.5691 0.1580 0.0714; 0.3590 0.8596 0.8733; 0.3830 0.8598 0.6224; 0.3679 0.8567 0.3740; 0.3910 0.8537 0.1222; 0.4347 0.5921 0.8225; 0.3198 0.5988 0.5696; 0.4343 0.5884 0.3160; 0.3168 0.5879 0.0684; 0.3733 0.3521 0.8761; 0.3875 0.3615 0.6276; 0.3666 0.3573 0.3770; 0.3862 0.3556 0.1264; 0.4429 0.0856 0.8146; 0.3153 0.0943 0.5688; 0.4391 0.0899 0.3184; 0.3199 0.0871 0.0637; 0.0984 0.8954 0.8867; 0.1286 0.9035 0.6280; 0.1171 0.8971 0.3739; 0.1431 0.8843 0.1273; 0.1823 0.6705 0.8120; 0.0636 0.6661 0.5656; 0.1864 0.6623 0.3181; 0.0688 0.6505 0.0709; 0.1342 0.4134 0.8862; 0.1402 0.4056 0.6202; 0.1191 0.4041 0.3747; 0.1307 0.3770 0.1278; 0.1925 0.1586 0.8241; 0.0575 0.1763 0.5080; 0.1950 0.1669 0.3001; 0.0612 0.1312 0.0657"}}, "notes_on_the_results": {"doubts": ["In r²SCAN+rVV10, r²SCAN, PBEsol and HSE06 the tetragonal cell has distorted with the cell's own period, and only 66 to 76% of the Hf and Zr that could have eight bonds keep them. That can halve its permittivity."]}, "run_times": ["one phase's search with PET-MAD, and its r²SCAN+rVV10 relaxations in our DFT code, 3 runs (95 atoms): 747 to 1,193 s each on 4 vCPUs (AMD EPYC).", "one phase's search with PET-MAD, and its r²SCAN+rVV10 relaxations in our DFT code, 3 runs (95 atoms): 525 to 1,306 s each on 8 vCPUs (AMD EPYC).", "r²SCAN+rVV10 relaxations and responses to fields and strains, for 3 phases, in our DFT code (95 atoms): 2,408 s on 16 vCPUs (AMD EPYC).", "the phases relaxed again in r²SCAN, in our DFT code, with steps from PET-MAD (95 atoms): 251 s on 4 vCPUs (AMD EPYC).", "r²SCAN relaxations and responses to fields and strains, for 3 phases, in our DFT code (95 atoms): 1,488 s on 16 vCPUs (AMD EPYC).", "the phases relaxed again in PBEsol, in our DFT code, with steps from PET-MAD (95 atoms): 184 s on 4 vCPUs (AMD EPYC).", "PBEsol relaxations and responses to fields and strains, for 3 phases, in our DFT code (95 atoms): 839 s on 16 vCPUs (AMD EPYC).", "the phases relaxed again in LDA, in our DFT code, with steps from PET-MAD (95 atoms): 212 s on 4 vCPUs (AMD EPYC).", "LDA relaxations and responses to fields and strains, for 3 phases, in our DFT code (95 atoms): 682 s on 16 vCPUs (AMD EPYC).", "HSE06 relaxations and responses to fields and strains, for 3 phases, in our DFT code (95 atoms): 436 s on one H200."]}